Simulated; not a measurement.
{"formula": "Ti4Pt2In5", "space_group": "P2/m", "property": "altermagnetism and spin splitting", "method": {"name": "r²SCAN", "program": "dft", "known_error": "Its classing of a given order agreed with a second analysis for all 137 antiferromagnets in our tests, so it is as sure as the calculated order and structure."}, "notes": ["The values leave out spin–orbit coupling.", "The remaining notes are on the crystal's structure and ground state.", "r²SCAN can give a metal moments that are too large, or that the real one lacks, and can choose the wrong order."], "structure": {"cell": {"a": 7.429, "b": 3.06, "c": 9.273, "beta": 94.44}, "sites": [["Ti", "2m", 0.2818, 0, 0.5675], ["Ti", "2m", 0.3055, 0, 0.139], ["Pt", "2n", 0.4202, 0.5, 0.362], ["In", "1b", 0, 0.5, 0], ["In", "2n", 0.0352, 0.5, 0.3307], ["In", "2n", 0.3452, 0.5, 0.8613]], "relaxed_in": "r²SCAN", "starting_structure": "a calculated one from the Alexandria database"}, "values": {"is_altermagnet": false, "largest_spin_moment_within_a_sphere_μB": 0.6}, "ground_state": {"method": "r²SCAN", "program": "dft", "energy_above_hull_meV_per_atom": 33, "magnetic_order": "antiferromagnetic"}, "notes_on_the_results": {"notes": ["In the calculated order, spins are parallel out to 3.06 Å, and opposed in all of the Ti1–Ti1 pairs at 3.57 Å and in none of the Ti1–Ti2 pairs at 3.94 Å. An element's sites are numbered as they come in the structure. The real crystal's pattern can be another.", "It isn't an altermagnet, since an inversion takes one spin's atoms to the other's, which makes the two spins' bands the same at every k-point. None of the orders that were searched is one."]}}